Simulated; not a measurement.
{"formula": "Rb3TbY2Te6", "space_group": "C2/m", "property": "effective masses", "method": {"name": "r²SCAN+rVV10 without spin–orbit coupling or phonons, as the bare bands' conductivity masses, averaged over each edge's carriers at 300 K", "program": "Our DFT code and BoltzTraP2 26.3.1", "known_error": "We have no test with 4f electrons in the core, and in our tests against HSE06 with spin–orbit coupling, r²SCAN's mean masses were 8% off for the electrons of 12 semiconductors and 13% off for the holes of nine, which were mostly too light."}, "notes": ["A carrier's mass is the harmonic mean over directions.", "The distance to the next band is the least at one k-point, among the states within 0.1 eV of the edge.", "Spin–orbit coupling on its heavy atoms can change the masses markedly.", "Real 4f levels, which are left out, can lie within the gap, and then take the place of a band edge.", "Spin–orbit coupling splits a degenerate valence top, and can make the holes' density-of-states mass lighter.", "Coordinates of k are in the reciprocal axes of the conventional cell.", "The remaining notes are on the crystal's structure and ground state.", "Tb is calculated as trivalent, with its 4f electrons held in the core, so their moment and levels are left out. Its PAW file is pslibrary's, regenerated with an added f projector that was set by agreement with VASP.", "The gap in r²SCAN+rVV10 is typically 20 to 30% too narrow, by our tests.", "With spin–orbit coupling a gap in r²SCAN+rVV10 is usually too narrow, so it needn't be nearer the real one than the gap without.", "The ground state's values with spin–orbit coupling are our DFT code's without it, plus the changes that VASP finds in r²SCAN, since our DFT code can't add it with our PAW files that hold 4f electrons in the core."], "caution": "The crystal's structure or ground state is in some doubt; see the notes after the results.", "values": {"electron_mass_mₑ": 0.5, "electron_masses_by_direction_mₑ": {"along a": 0.43, "along b": 0.43, "normal to the ab plane": 0.72}, "electron_density_of_states_mass_mₑ": 1.4, "effective_density_of_conduction_states_at_300_K_per_cm3": 4e+19, "conduction_bottom_at": "zone-boundary point k = (0.5, 0.5, −0.5)", "distance_to_the_next_conduction_band_eV": 0.22, "hole_mass_mₑ": 0.54, "hole_masses_by_direction_mₑ": {"along b": 0.38, "along a": 0.38, "normal to the ab plane": 2.5}, "hole_density_of_states_mass_mₑ": 1.1, "effective_density_of_valence_states_at_300_K_per_cm3": 2.8e+19, "valence_top_at": "Γ", "distance_to_the_next_valence_band_eV": 0.0}, "structure": {"cell": {"a": 7.777, "b": 13.471, "c": 8.824, "beta": 107.08}, "sites": [["Rb", "2a", 0, 0, 0], ["Rb", "4g", 0, 0.3335, 0], ["Tb", "2d", 0, 0.5, 0.5], ["Y", "4h", 0, 0.1667, 0.5], ["Te", "4i", 0.2336, 0, 0.7022], ["Te", "8j", 0.2343, 0.3331, 0.7023]], "relaxed_in": "r²SCAN+rVV10", "starting_structure": "a calculated one from the Alexandria database"}, "ground_state": {"method": "r²SCAN+rVV10", "program": "our DFT code", "energy_above_hull_meV_per_atom": 0, "magnetic_order_without_4f_moments": "none"}, "notes_on_the_results": {"notes": ["Two bands meet at the valence top, to within 5 meV.", "The remaining notes are on the crystal's structure and ground state.", "The ground state's band edges weren't searched for again with spin–orbit coupling, so its gap with that may be too wide."]}, "run_times": {"this_property": ["Our DFT code, r²SCAN+rVV10 single point with band energies, 6 runs (12 atoms, 3×3×3 k-mesh): from 14 s (bands at 39 k-points) to 46 s (bands at 320 k-points) on 16 vCPUs (Intel Xeon), summing to 3.0 min.", "BoltzTraP2, band interpolation and Boltzmann transport (12 atoms, 6 bands, 792 irreducible k-points): 20 s on 4 vCPUs (AMD EPYC).", "Together these used 49 vCPU-minutes."]}}